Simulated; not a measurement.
{"formula": "Sc4AuCBi", "space_group": "Cmcm", "property": "electric field gradients and quadrupole couplings", "method": {"name": "r²SCAN", "program": "dft", "known_error": "These runs use's own PAW data, which differ from the ground state's."}, "notes": ["Spin–orbit coupling is left out, which can move the gradients at and beside Au and Bi. In our tests it moved some heavy elements' by next to nothing, and Bi's in Bi₂Se₃ by over half."], "caution": "Some of these results are doubtful; see the notes after them.", "structure": {"cell": {"a": 6.348, "b": 14.342, "c": 6.315}, "sites": [["Sc", "4c", 0, 0.08, 0.25], ["Sc", "4c", 0, 0.4021, 0.25], ["Sc", "8d", 0.25, 0.25, 0], ["Au", "4c", 0, 0.884, 0.25], ["C", "4c", 0, 0.2469, 0.25], ["Bi", "4c", 0, 0.6056, 0.25]], "relaxed_in": "r²SCAN", "starting_structure": "a calculated one from the Alexandria database"}, "values": {"sites": {"Sc1": {"Vzz_1e21_V_per_m2": -4.39, "asymmetry": 0.67, "isotope": "45Sc", "quadrupole_coupling_size_MHz": 23.4, "highest_NQR_line_MHz": 4.76}, "Sc2": {"Vzz_1e21_V_per_m2": -5.94, "asymmetry": 0.66, "isotope": "45Sc", "quadrupole_coupling_size_MHz": 31.6, "highest_NQR_line_MHz": 6.45}, "Sc3": {"Vzz_1e21_V_per_m2": -10.9, "asymmetry": 0.2, "isotope": "45Sc", "quadrupole_coupling_size_MHz": 58.0, "highest_NQR_line_MHz": 12.4}, "Au": {"Vzz_1e21_V_per_m2": 36.4, "asymmetry": 0.39, "isotope": "197Au", "quadrupole_coupling_size_MHz": 482, "highest_NQR_line_MHz": 247}, "C": {"Vzz_1e21_V_per_m2": 0.52, "asymmetry": 0.51}, "Bi": {"Vzz_1e21_V_per_m2": -16.5, "asymmetry": 0.03, "Vzz_axis": "along b (towards a neighbouring Sc)", "isotope": "209Bi", "quadrupole_coupling_size_MHz": 168, "highest_NQR_line_MHz": 28.1}}}, "ground_state": {"method": "r²SCAN", "program": "dft", "energy_above_hull_meV_per_atom": 45, "magnetic_order": "none"}, "notes_on_the_results": {"notes": ["The gradients are for atoms at rest. Vzz is the tensor's principal value of largest size. A coupling is the size of eQVzz/h, for the isotope's tabulated quadrupole moment Q (Stone, IAEA, INDC(NDS)-0833, 2021, and for Bi arXiv:2503.19488). A site's number counts its element's sites in the structure's order.", "By Löwdin's projections in the DFT code, Bi's p orbital along the axis of Vzz holds 1.40 electrons, and the two across it 1.36 each on average. These counts move charge from anions to cations, so they compare only between sites with like neighbours, and to about 0.03 electron. In our tests an imbalance of under 0.2 electron followed the gradient poorly.", "The gradient at Au is less sure than the known error says. Those of linear gold(I) were 11 to 38% too small, and those of square-planar gold(III) up to 1.9 mm/s off, most of all where the measured one is near zero.", "At Sc1, Sc2, Sc3, Au and C, a coarser mesh of k-points may change the gradient by up to a quarter, or by 0.04 × 10²¹ V/m² where it is small."]}, "run_times": {"this_property": ["r²SCAN single point with electric field gradients (14 atoms, 600 k-points): 85 s on 4 vCPUs (Intel Xeon).", "r²SCAN single point with electric field gradients on a coarser k-mesh as a check (14 atoms, 320 k-points): 43 s on 4 vCPUs (Intel Xeon).", "r²SCAN single point (14 atoms, 320 k-points): 21 s on 16 vCPUs (AMD EPYC).", "Together these used 14 vCPU-minutes."]}}